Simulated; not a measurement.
{"formula": "Ru3Al2Si3", "space_group": "P-1", "property": "point defect", "of": {"defect": "Dy on Ru's site", "site": ["Ru", "2i", 0.0399, 0.2886, 0.4217]}, "method": {"name": "DD-RSH-CAM supercell at one k-point, with the atoms held where r²SCAN left them after a search in PBEsol, and corrected for its size, with the 4f electrons of Dy held in the core, as many as Dy³⁺ has", "program": "VASP 6.6.1, with our DFT code for the band gap and the permittivities, and pydefect 0.10.1 for the correction", "known_error": "This sort of defect wasn't checked systematically, but donors' levels deeper than 0.1 eV were 0.4 eV from measured ones on average, and anion vacancies' 0.2 eV; any level at which the 4f shell of Dy gains or loses an electron is missing, and so is any charge that needs one."}, "notes": ["Charges from +1 to −3 were calculated, in a supercell of 80 atoms whose images lie 10.5 Å apart. There, at one mean-value k-point, away from Γ, VASP relaxed 22 defect structures with PBEsol, and then, with r²SCAN, the best at each charge that the defect held. A relaxation stops, often at its first step in the second functional, once it is predicted to gain under 4 meV more in the first or 8 meV in the second, and that gain is counted. One that runs out of steps may have up to 50 meV left. The size correction (after Kumagai and Oba) uses a static permittivity of 35 to 43 by axis, from our DFT code's perturbation theory with r²SCAN. That functional gives this crystal a direct gap of only 0.19 eV, so the permittivity is a rough one, from a coarse k-mesh that avoids the points of high symmetry. Of three sites it is on the one that is lowest at a charge of +1, by 0.74 and 0.82 eV in PBEsol. Its other charges were started only there, and on another site its levels may differ.", "Each charge's spin was chosen at a k-point that splits degenerate levels, and in PBEsol unless another came close there, so a higher one may be the true one. Only the nearest neighbours are listed, so longer bonds may be left out.", "The remaining notes are on the crystal's structure and ground state.", "In an intermetallic compound, boride, carbide or silicide of a transition metal, the gap in r²SCAN can be too wide as well as too narrow."], "caution": "Some of these results are doubtful; see the notes after them.", "structure": {"cell": {"a": 4.756, "b": 6.635, "c": 7.817, "alpha": 102.7, "beta": 106.35, "gamma": 100.59}, "sites": [["Ru", "2i", 0.0399, 0.2886, 0.4217], ["Ru", "2i", 0.1372, 0.32, 0.0571], ["Ru", "2i", 0.3683, 0.0269, 0.2343], ["Al", "2i", 0.048, 0.643, 0.2681], ["Al", "2i", 0.4219, 0.6749, 0.0592], ["Si", "2i", 0.1891, 0.9771, 0.8884], ["Si", "2i", 0.2657, 0.0253, 0.5227], ["Si", "2i", 0.4589, 0.5848, 0.6484]], "relaxed_in": "r²SCAN", "starting_structure": "a guess, made by putting other elements into another crystal's structure, and relaxing or resizing it with learned potentials"}, "values": {"host_band_gap_eV": 0.42, "stable_charges": [1, 0, -1], "further_charges_may_be_stable": true, "transition_levels": [{"charges": "+1/0", "above_valence_band_eV": 0.05, "below_conduction_band_eV": 0.37}, {"charges": "0/-1", "above_valence_band_eV": 0.1, "below_conduction_band_eV": 0.32}]}, "ground_state": {"method": "r²SCAN", "program": "our DFT code", "energy_above_hull_meV_per_atom": 0, "magnetic_order": "none"}, "notes_on_the_results": {"notes": ["Those differ slightly, which adds to the error of any difference between the runs, and can by itself fail a check.", "VASP then ran DD-RSH-CAM on five of the defect's structures and on the perfect cell, with the atoms held. Those are the states that were stable in r²SCAN or might become so, and the hybrid hasn't tested any other charge. The valence-band top is the perfect cell's highest level, moved by r²SCAN's step from its k-point to the true top, and the gap of 0.4 eV is DD-RSH-CAM's by our DFT code. DD-RSH-CAM's share of exact exchange falls from 100% at short range to 4% at long range, which is the inverse of the crystal's electronic permittivity, and is half way between at 0.3 Å. Where a band edge is made of d levels whose shell isn't full, DD-RSH-CAM's gap can be far too wide: by 1 to 3 eV in the monoxides from MnO to NiO (Liu et al., 2020, J. Phys.: Condens. Matter 32, 015502). In our tests it is 0.7 eV too wide in TiO₂, whose shell is empty, and in LiCoO₂, whose cobalt has no moment, it is 6.5 eV where HSE06 gives 4.2.", "A charge of −2 or −3 isn't counted, since its last carriers may belong to the host, and stay near the defect only in so small a cell. But it may be a real state of the defect.", "As the Fermi level rises through the gap, the defect's charge seems to go from +1 to 0, then −1, then −2, then −3. (+1/0) lies 0.05 eV above the valence-band top and 0.37 eV below the conduction-band bottom. (0/−1) lies 0.10 eV above the valence-band top and 0.32 eV below the conduction-band bottom. (−1/−2) isn't settled, and came out 0.31 eV above the valence-band top and 0.11 eV below the conduction-band bottom. (−2/−3) isn't settled, and came out 0.38 eV above the valence-band top and 0.04 eV below the conduction-band bottom.", "Counting from the valence-band top, the study from r²SCAN's energies, in HSE06's gap of 0.6 eV, has (+1/0) at 0.23 eV; (0/−1) at 0.30 eV. That puts (+1/0) 0.37 eV and (0/−1) 0.30 eV below HSE06's conduction-band bottom.", "At a charge of +1, it has 6 Si at 2.59 to 2.81 Å, 4 Ru at 2.78 to 3.09 Å and 2 Al at 2.81 to 2.85 Å, where Ru had 6 Si at 2.38 to 2.63 Å, 2 Al at 2.53 to 2.87 Å and 3 Ru at 2.94 to 3.09 Å, and lies 0.4 Å off the site. At a charge of 0, with one unpaired electron, it has 6 Si at 2.59 to 2.78 Å, 4 Ru at 2.81 to 3.07 Å and 2 Al at 2.81 Å, where Ru had 6 Si at 2.38 to 2.63 Å, 2 Al at 2.53 to 2.87 Å and 4 Ru at 2.94 to 3.09 Å, and lies 0.3 Å off the site. At a charge of −1, it has 6 Si at 2.59 to 2.77 Å, 2 Al at 2.78 to 2.82 Å and 4 Ru at 2.83 to 3.05 Å, where Ru had 6 Si at 2.38 to 2.63 Å, 2 Al at 2.53 to 2.87 Å and 4 Ru at 2.94 to 3.09 Å, and lies 0.3 Å off the site. At a charge of −2, with one unpaired electron and 46% of the atoms' spin on three Ru and one Dy, it has 6 Si at 2.60 to 2.74 Å, 2 Al at 2.74 to 2.83 Å and 4 Ru at 2.86 to 3.04 Å, where Ru had 6 Si at 2.38 to 2.63 Å, 2 Al at 2.53 to 2.87 Å and 4 Ru at 2.94 to 3.09 Å. At a charge of −3, with two unpaired electrons and 50% of the atoms' spin on three Ru and one Dy, it has 6 Si at 2.58 to 2.74 Å, 2 Al at 2.75 to 2.82 Å and 4 Ru at 2.90 to 3.06 Å, where Ru had 6 Si at 2.38 to 2.63 Å, 2 Al at 2.53 to 2.87 Å and 4 Ru at 2.94 to 3.09 Å.", "The 4f electrons of Dy are held in the core, so any band edge, level or trapping that they would bring is left out. That near the conduction-band bottom, and at so high a charge, (−1/−2) and (−2/−3) may not lie in the gap at all, given the error of the correction for the cell's size.", "The charge 0 is stable by only 0.03 eV, which is within this method's error, so it may not be stable at all. The level (+1/0) lies so near the valence-band top that the charge +1 may not be stable."]}, "run_times": {"this_property": ["Our DFT code, r²SCAN DFPT permittivity and Born charges with their ground state (16 atoms, 192 k-points, further k-points of its own for the field's response): 2.6 min on 16 vCPUs (AMD EPYC).", "Our DFT code, RPA@r²SCAN dielectric matrix at one q-point with its ground state (16 atoms, 4 k-points, 929 empty bands, 150 eV screening cutoff): 27 s on 16 vCPUs (AMD EPYC).", "Our DFT code, DD-RSH-CAM single point (16 atoms, 72 k-points): 3.0 min on 16 vCPUs (AMD EPYC).", "Our DFT code, DD-RSH-CAM's screened stand-in single point with band energies, 2 runs (16 atoms, 72 k-points): 5.3 min (bands at 5 k-points) and 7.2 min (bands at 7 k-points) on 16 vCPUs (Intel Xeon).", "Our DFT code, r²SCAN single point (16 atoms, 45 k-points): 10 s on 4 vCPUs (AMD EPYC).", "Our DFT code, HSE06 single point with band energies, 2 runs (16 atoms, 72 k-points): 4.1 min (bands at 5 k-points) and 4.9 min (bands at 7 k-points) on 16 vCPUs (AMD EPYC).", "Our DFT code, r²SCAN single point with band energies (16 atoms, 96 k-points, bands at 4 k-points): 7 s on 16 vCPUs (AMD EPYC).", "Our DFT code, r²SCAN DFPT permittivity and Born charges with their ground state (16 atoms, 45 k-points): 2.4 min on 16 vCPUs (AMD EPYC).", "Our DFT code, r²SCAN DFPT Γ-point phonons with their ground state (16 atoms, 45 k-points): 44 s on 16 vCPUs (AMD EPYC).", "pydefect, finite-size charge corrections, 31 runs: 2 to 3 s each on 4 vCPUs (AMD EPYC), summing to 86 s.", "Its runs, timed or not, include those on the perfect crystal, and the semilocal search for the defect's structures."]}}